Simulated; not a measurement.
{"formula": "Co3FeS8", "space_group": "R-3", "property": "magnetic moments under pressure", "method": {"name": "r²SCAN, from cells of slightly less and more volume with the shape and atoms relaxed, at 0 K", "program": "dft", "known_error": "In our tests of r²SCAN on three strongly magnetic metals, the net moment's fall with pressure was within 12% of the measured one in two of them, but three times too small in YFe₂, and in 29 crystals whose d ln m/d ln V was 1 or more, another meta-GGA found no magnetic order in half, and typically differed by a factor of two in the rest."}, "notes": ["The remaining notes are on the crystal's structure and ground state.", "Without a U, r²SCAN can turn an insulating sulfide or selenide with moments into a metal, as r²SCAN did GaV₄S₈ in our tests, though most such metals had no gap in HSE06 either.", "r²SCAN can give a metal moments that are too large, or that the real one lacks, and can choose the wrong order."], "structure": {"cell": {"a": 7.771, "c": 9.527}, "sites": [["Co", "9d", 0.5, 0, 0.5], ["Fe", "3b", 0, 0, 0.5], ["S", "6c", 0, 0, 0.1094], ["S", "18f", 0.0185, 0.2554, 0.3719]], "relaxed_in": "r²SCAN", "starting_structure": "a calculated one from the Materials Project"}, "values": {"log_moment_slope_with_log_volume": 1.21, "hydrostatic_bulk_modulus_GPa": 123}, "ground_state": {"method": "r²SCAN", "program": "dft", "energy_above_hull_meV_per_atom": 12, "magnetic_order": "ferromagnetic"}, "notes_on_the_results": {"notes": ["With 2% less and more volume (steps of 0.02 in ln V), and the shape and atoms relaxed, in the same magnetic order, the pressure changes by +2.59 and −2.34 GPa, which is a bulk modulus of 123 GPa. Each 1% of volume changes a by 0.33% and c by 0.35%.", "The integral of the spin density's size, which is 0.34 μB per atom, changes by −2.32% when squeezed and by +2.50% when stretched, so d ln m/d ln V is 1.21. The net moment doesn't change."]}, "run_times": {"this_property": ["r²SCAN relaxation in a fixed cell, 5 runs (12 atoms, 648 k-points, spin-polarised): from 28 s (2 steps) to 86 s (3 steps) on 16 vCPUs (Intel Xeon), summing to 3.8 min."]}}